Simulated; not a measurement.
{"property": "how strain changes a hop's barrier", "host": "SiGe ordered as zinc blende", "formula": "SiGe", "defect": "an interstitial Au", "symbol": "Au_i", "method": "Plane-wave PAW DFT, in a supercell of 256 sites with one k-point away from Γ, Gaussian smearing of 0.01 eV and no symmetry, at 0 K and without vibrations, dispersion or spin–orbit coupling. The starts are the lowest form and the highest saddle of the lowest path for long-range travel that a search with elastic bands had found in r²SCAN, without strain and with an older build. r²SCAN relaxed the atoms to 0.005 eV/Å without strain, and to 0.01 at each strain of the series. The saddle, to twice those forces, came from a minimum-mode search that tested its curvature and order once but not its ends, and was mostly followed by relaxations across that mode and our own Newton steps along it. HSE06 and PBEsol each moved the atoms again, without strain. Each method has its own lattice and elastic constants, and its cutoff's middle is 450 eV in r²SCAN, 390 eV in HSE06 and 390 eV in PBEsol. Each relaxed cell was searched for lower electronic states. A strained one starts from the unstrained structure and magnetic order, so another form may come lower under strain. Dipoles come from the stress less the perfect supercell's, averaged over the defect's own symmetry. Charged formation energies have Kumagai and Oba's correction, with r²SCAN's static permittivity and its slope in the strain. Their dipoles take the band edge's own slope, in place of the program's estimated offset. A barrier is a plain difference of energies.", "known_error": "This kind missed its check against measurements. The main methods missed five measured migration volumes, all small, by 93% of their mean size on average. Only one was in a host with a gap, germanium, where r²SCAN has the right sign but over twice the size. No saddle's anisotropy was checked. A migration volume can depend on the supercell's size, mostly in oxides and Ge. In r²SCAN a larger supercell changed 13 of 77 migration volumes by over 10% and 0.5 Å³, with a median of 19% among those. Ten of them were among the 32 in oxides, and two among the five in Ge.", "definitions": "Strain and stress are positive in tension. The conventional cell's a lies along x and its b in the plane of x and y, and tensors are listed as xx, yy, zz, yz, xz and xy. The elastic dipole is minus the formation energy's slope in the strain, with the atoms' chemical potentials fixed. The relaxation volume is that energy's slope in the pressure, where 1 Å³ is 6.24 meV/GPa. It's the crystal's change of volume at a fixed number of sites. An atom's listed neighbours are only its nearest, and may leave out bonds that are over about a tenth longer. A charged defect's values depend on where its electrons go, and have the Fermi level tied to the valence band's top unless they name the conduction band. Where a strain splits either edge, dipoles and slopes take its mean. The barrier is the saddle's energy over the lowest form's, which needn't lie beside it, and leaves out the defect's formation. The migration dipole is the saddle's less the mean over the lowest form's orientations, and a positive migration volume means that pressure raises the barrier. Under biaxial strain the crystal is a film on the named plane with a free face, and under uniaxial stress a bar along the named direction with free sides, both by linear elasticity. Slopes are for the printed orientation under each equivalent plane or direction. The series takes at each sign the one that lowers the energy most, as if the defect could turn, and does so for the form and the saddle separately, so it gives the easiest copy of this hop, which needn't be enough for long-range travel. The barrier's slopes hold only while a strain splits the lowest form's orientations by less than kT.", "notes": ["Another form lay within 0.15 eV of the lowest, and could fall below it under strain.", "This charge needn't be the stable one at a given Fermi level."], "host_crystal": {"space_group": "F-43m", "a_b_c_Å": {"r²SCAN": [5.547, 5.547, 5.547], "HSE06": [5.551, 5.551, 5.551], "PBEsol": [5.54, 5.54, 5.54]}, "volume_per_atom_Å3": {"r²SCAN": 21.33, "HSE06": 21.38, "PBEsol": 21.25}, "bulk_modulus_GPa": {"r²SCAN": 84, "HSE06": 85, "PBEsol": 81}, "elastic_constants_in_r²SCAN_GPa": {"C11": 149, "C12": 52, "C44": 77}, "band_gap_eV": {"r²SCAN": 0.77, "HSE06": 1.1, "PBEsol": 0.46}, "gap_under_pressure_meV_per_GPa": {"r²SCAN": -17.5, "HSE06": -17.6, "PBEsol": -19.4}}, "lowest_form": {"charge": 1, "net_spin_μB": 0, "structure_in_r²SCAN": {"point_group_within_0.04_Å": "3m", "in_words": "One Au lies between the sites, with 3 Si at 2.45 Å and 3 Ge at 2.54 Å.", "nearest_atoms_Å": ["Au 0.00 0.00 0.00", "Si -0.85 0.85 -2.13", "Si -0.85 -2.13 0.85", "Si 2.13 0.85 0.85", "Ge -2.37 -0.65 -0.65", "Ge 0.65 2.37 -0.65", "Ge 0.65 -0.65 2.37"]}, "Bader_charges_and_volumes_in_r²SCAN": "Au -0.70 e and 21.7 Å³; the perfect host's Ge -0.35 e and 23.4 Å³; the perfect host's Si +0.35 e and 19.2 Å³", "elastic_dipole_eV": {"r²SCAN": [11.1, 11.1, 11.1, -1.0, 1.0, 1.0], "HSE06": [10.8, 10.8, 10.8, -1.1, 1.1, 1.1], "PBEsol": [10.1, 10.1, 10.1, -1.0, 1.0, 1.0]}, "relaxation_volume_Å3": {"r²SCAN": 21.0, "HSE06": 20.3, "PBEsol": 20.0}, "relaxation_volume_with_the_Fermi_level_at_the_conduction_band_Å3": {"r²SCAN": 18.2, "HSE06": 17.5, "PBEsol": 16.9}}, "saddle": {"charge": 1, "net_spin_μB": 0, "structure_in_r²SCAN": {"point_group_within_0.04_Å": "mm2", "in_words": "One Au lies between the sites, with 4 Ge at 2.51 to 2.64 Å, 1 Si at 2.59 Å and 4 Si at 2.84 Å.", "nearest_atoms_Å": ["Au 0.00 0.00 0.00", "Ge -1.24 -1.54 -1.54", "Ge -1.24 1.54 1.54", "Si -2.59 0.00 0.00", "Ge 1.70 1.43 -1.43", "Ge 1.70 -1.43 1.43", "Si 0.24 0.03 2.83", "Si 0.24 -0.03 -2.83", "Si 0.24 -2.83 -0.03", "Si 0.24 2.83 0.03"]}, "Bader_charges_and_volumes_in_r²SCAN": "Au -0.37 e and 20.3 Å³", "elastic_dipole_eV": {"r²SCAN": [9.5, 9.4, 9.4, 1.8, 0.0, 0.0], "HSE06": [9.2, 9.2, 9.2, 0.9, 0.0, 0.0], "PBEsol": [8.6, 8.5, 8.5, 1.2, 0.0, 0.0]}, "relaxation_volume_Å3": {"r²SCAN": 17.9, "HSE06": 17.3, "PBEsol": 17.0}, "relaxation_volume_with_the_Fermi_level_at_the_conduction_band_Å3": {"r²SCAN": 15.1, "HSE06": 14.5, "PBEsol": 13.9}}, "hop": {"largest_moves_between_its_ends": "Au by (0.0, 1.6, -1.6) Å", "barrier_eV": {"r²SCAN": 0.42, "HSE06": 0.33, "PBEsol": 0.29}, "migration_dipole_eV": {"r²SCAN": [-1.6, -1.7, -1.7, 1.8, 0.0, 0.0], "HSE06": [-1.6, -1.6, -1.6, 0.9, 0.0, 0.0], "PBEsol": [-1.5, -1.6, -1.6, 1.2, 0.0, 0.0]}, "migration_volume_Å3": {"r²SCAN": -3.1, "HSE06": -3.0, "PBEsol": -3.1}, "slopes_of_the_barrier": {"meV_per_%_of_biaxial_strain": {"(0 0 1), (0 1 0)": {"r²SCAN": 21, "HSE06": 21, "PBEsol": 19}, "(1 0 0)": {"r²SCAN": 22, "HSE06": 21, "PBEsol": 20}}, "meV_per_%_of_strain_under_uniaxial_stress": {"[1 1 0], [1 -1 0], [1 0 -1], [1 0 1]": {"r²SCAN": 10, "HSE06": 10, "PBEsol": 9}, "[0 1 1]": {"r²SCAN": -8, "HSE06": 0, "PBEsol": -2}, "[0 1 -1]": {"r²SCAN": 30, "HSE06": 20, "PBEsol": 22}}}, "classical_rates_with_an_assumed_prefactor_of_1e13_per_s": {"at_400_°C": {"log10_of_hops_per_s": {"r²SCAN": 9.8, "HSE06": 10.5, "PBEsol": 10.8}, "factor_at_1_GPa_of_pressure": {"r²SCAN": 1.4, "HSE06": 1.4, "PBEsol": 1.4}, "range_of_the_methods_in_decades": 1.0}, "at_1000_°C": "A method's barrier is under 3 kT, so such a rate doesn't apply."}}, "agreement_of_the_methods": "Each of the defect's volumes and slopes has 3 methods. Of the 10 that aren't close to zero, they differ on the sign of 1 (the uniaxial slope for the barrier on [0 1 1]), and their range is a median 9% of the largest size.", "series_in_r²SCAN": {"hydrostatic_pressure": {"volume_change_%": [-1.5, 0.0, 1.5], "pressure_GPa": [1.31, 0.0, -1.22], "lowest_form": {"mean_distance_from_Au_to_its_3_nearest_Si_Å": [2.44, 2.449, 2.457]}, "saddle": {"mean_distance_from_Au_to_its_4_nearest_Ge_Å": [2.569, 2.579, 2.589]}, "barrier_eV": [0.396, 0.422, 0.445]}, "biaxial_strain_on_(0 0 1)_unless_another_is_named": {"strain_%": [-2.0, -1.0, 0.0, 1.0, 2.0], "stress_GPa": [-3.53, -1.7, 0.0, 1.59, 3.07], "volume_change_per_unit_strain": 1.3, "lowest_form": {"mean_distance_from_Au_to_its_3_nearest_Si_Å": [2.434, 2.441, 2.449, 2.456, 2.464]}, "saddle": {"plane": ["(1 0 0)", "(1 0 0)", null, "(0 0 1)", "(0 0 1)"], "mean_distance_from_Au_to_its_4_nearest_Ge_Å": [2.564, 2.572, 2.579, 2.589, 2.6]}, "barrier_eV": [0.363, 0.396, 0.422, 0.438, 0.446]}, "uniaxial_stress_along_[1 1 0]_unless_another_is_named": {"strain_%": [-1.0, 0.0, 1.0], "stress_GPa": [-1.63, 0.0, 1.55], "volume_change_per_unit_strain": 0.63, "lowest_form": {"direction": ["[1 -1 0]", null, "[1 1 0]"], "mean_distance_from_Au_to_its_3_nearest_Si_Å": [2.448, 2.449, 2.455]}, "saddle": {"direction": ["[0 1 -1]", null, "[0 1 1]"], "mean_distance_from_Au_to_its_4_nearest_Ge_Å": [2.58, 2.579, 2.587]}, "barrier_eV": [0.401, 0.422, 0.421]}}, "run_times": ["r²SCAN relaxation and search for lower states of the perfect supercell, in the DFT code (256 atoms): 131 s on 32 vCPUs (AMD EPYC).", "r²SCAN relaxation and search for lower states, in the DFT code (257 atoms): 533 s on 32 vCPUs (Intel Xeon).", "r²SCAN relaxations and searches for lower states under strain of the perfect supercell, in the DFT code, 7 runs (256 atoms): 213 to 484 s each on 32 vCPUs (AMD EPYC).", "r²SCAN relaxations and searches for lower states under strain, in the DFT code (257 atoms): 2,439 s on 32 vCPUs (Intel Xeon).", "r²SCAN saddle search and search for lower states, in the DFT code (257 atoms): 1,382 s on 32 vCPUs (AMD EPYC).", "r²SCAN saddle searches and searches for lower states under strain, in the DFT code (257 atoms): 2,494 s on 32 vCPUs (Intel Xeon).", "HSE06 relaxation and search for lower states of the perfect supercell, in the DFT code (256 atoms): 55 s on one H200.", "HSE06 relaxation and search for lower states, in the DFT code (257 atoms): 58 s on one H200.", "HSE06 saddle search and search for lower states, in the DFT code (257 atoms): 151 s on one H200.", "PBEsol relaxation and search for lower states of the perfect supercell, in the DFT code (256 atoms): 169 s on 16 vCPUs (AMD EPYC).", "PBEsol relaxation and search for lower states, in the DFT code (257 atoms): 188 s on 16 vCPUs (AMD EPYC).", "PBEsol saddle search and search for lower states, in the DFT code (257 atoms): 186 s on 16 vCPUs (AMD EPYC)."]}